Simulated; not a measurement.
{"formula": "Sr2Ir2Al3", "space_group": "C2/m", "property": "electric field gradients and quadrupole couplings", "method": {"name": "r²SCAN", "program": "dft", "known_error": "These runs use's own PAW data, which differ from the ground state's."}, "notes": ["The gradients are for atoms at rest. Vzz is the tensor's principal value of largest size. A coupling is the size of eQVzz/h, for the isotope's tabulated quadrupole moment Q (Stone, IAEA, INDC(NDS)-0833, 2021). A site's number counts its element's sites in the structure's order.", "Spin–orbit coupling is left out, which can move the gradients at and beside Ir. In our tests it moved some heavy elements' by next to nothing, and Bi's in Bi₂Se₃ by over half."], "caution": "Some of these results are doubtful; see the notes after them.", "structure": {"cell": {"a": 11.464, "b": 4.088, "c": 7.539, "beta": 120.26}, "sites": [["Sr", "4i", 0.3608, 0, 0.233], ["Ir", "4i", 0.3749, 0, 0.79], ["Al", "2a", 0, 0, 0], ["Al", "4i", 0.1615, 0, 0.4319]], "relaxed_in": "r²SCAN", "starting_structure": "a calculated one from the Alexandria database"}, "values": {"sites": {"Sr": {"Vzz_1e21_V_per_m2": -10.8, "asymmetry": 0.41, "isotope": "87Sr", "quadrupole_coupling_size_MHz": 79.9, "highest_NQR_line_MHz": 13.1}, "Ir": {"Vzz_1e21_V_per_m2": -27.2, "asymmetry": 0.53, "Vzz_axis": "towards a neighbouring Al", "isotope": "191Ir", "quadrupole_coupling_size_MHz": 537, "highest_NQR_line_MHz": 281}, "Al1": {"Vzz_1e21_V_per_m2": 4.61, "asymmetry": 0.49, "isotope": "27Al", "quadrupole_coupling_size_MHz": 16.3, "highest_NQR_line_MHz": 4.7}, "Al2": {"Vzz_1e21_V_per_m2": 3.57, "asymmetry": 0.48, "isotope": "27Al", "quadrupole_coupling_size_MHz": 12.7, "highest_NQR_line_MHz": 3.65}}}, "ground_state": {"method": "r²SCAN", "program": "dft", "energy_above_hull_meV_per_atom": null, "magnetic_order": "none"}, "notes_on_the_results": {"notes": ["By Löwdin's projections in the DFT code, Ir's d orbitals hold 8.25 electrons, and dxy + dx²−y² − (dxz + dyz)/2 − dz² is +0.09, with z along the axis of Vzz. These counts move charge from anions to cations, so they compare only between sites with like neighbours, and to about 0.03 electron. A positive imbalance makes Vzz more positive, but uneven p orbitals, which aren't counted, often outweigh it.", "The gradient at Ir is less sure than the known error says.", "At Sr, Al1 and Al2, a coarser mesh of k-points may change the gradient by up to a quarter, or by 0.04 × 10²¹ V/m² where it is small.", "The remaining notes are on the crystal's structure and ground state.", "We don't give the energy above the hull, which is in doubt."]}, "run_times": {"this_property": ["r²SCAN single point with electric field gradients (7 atoms, 2,673 k-points): 93 s on 4 vCPUs (Intel Xeon).", "r²SCAN single point with electric field gradients on a coarser k-mesh as a check (7 atoms, 1,344 k-points): 2.3 min on 4 vCPUs (Intel Xeon).", "r²SCAN single point (7 atoms, 672 k-points): 9 s on 16 vCPUs (AMD EPYC).", "Together these used 18 vCPU-minutes."]}}